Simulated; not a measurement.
{"formula": "Tb3WO6(BO3)", "space_group": "P6_3", "property": "point defect", "of": {"defect": "interstitial W"}, "method": {"name": "r²SCAN supercell at one k-point, searched from several starting structures in PBEsol, relaxed in VASP, given its energies by single points in our DFT code, corrected for its size, and set against HSE06's band edges", "program": "VASP 6.6.1 for the supercells' structures, with our DFT code for their energies, our DFT code for the band edges and the permittivity, our DFT code for the search for higher spins, and pydefect 0.10.1 for the correction", "known_error": "This sort of defect wasn't checked systematically, but donors' levels deeper than 0.1 eV were 0.4 eV from measured ones on average, and anion vacancies' 0.6 eV; formation energies were 0.5 eV off for Schottky and Frenkel pairs, nearly all in halides, and a like calculation of neutral oxygen vacancies was 0.8 eV off. All those tests but the oxygen vacancies' had VASP's energies for the supercells, and not our DFT code's. For those energies the cells weren't relaxed again in our DFT code, which would usually change the energies only slightly. A capture's relaxation and emission peak are more sensitive to that."}, "notes": ["Charges from +6 to 0 were calculated, in a supercell of 84 atoms whose images lie 10.0 Å apart. There, at one mean-value k-point, away from Γ, VASP relaxed 23 defect structures with PBEsol, and then, with r²SCAN, the best at each charge that the defect held. A relaxation stops, often at its first step in the second functional, once it is predicted to gain under 4 meV more in the first or 8 meV in the second, and that gain is counted. One that runs out of steps may have up to 50 meV left. The size correction (after Kumagai and Oba) uses a static permittivity of 14.2 to 15.8 by axis.", "The remaining notes are on the crystal's structure and ground state.", "Tb is calculated as trivalent, with its 4f electrons held in the core, so their moment and levels are left out. Its PAW file is pslibrary's, regenerated with an added f projector that was set by agreement with VASP.", "Tb's filled 4f level can really lie above the anions' bands, and narrow the gap greatly.", "The gap in r²SCAN is usually too narrow, unless a real 4f level lies inside it.", "The ground state's values with spin–orbit coupling are our DFT code's without it, plus the changes that VASP finds in r²SCAN, since our DFT code can't add it with our PAW files that hold 4f electrons in the core."], "caution": "Some of these results are doubtful; see the notes after them.", "values": {"host_band_gap_eV": 4.86, "stable_charges": [6, 5, 4, 3, 2, 1, 0], "further_charges_may_be_stable": true, "transition_levels": [{"charges": "+6/+5", "above_valence_band_eV": 1.8, "below_conduction_band_eV": 3.06}, {"charges": "+5/+4", "above_valence_band_eV": 1.92, "below_conduction_band_eV": 2.94}, {"charges": "+4/+3", "above_valence_band_eV": 3.0, "below_conduction_band_eV": 1.86}, {"charges": "+3/+2", "above_valence_band_eV": 3.44, "below_conduction_band_eV": 1.42}, {"charges": "+2/+1", "above_valence_band_eV": 4.04, "below_conduction_band_eV": 0.82}, {"charges": "+1/0", "above_valence_band_eV": 4.37, "below_conduction_band_eV": 0.5}], "formation_energy_with_fermi_level_at_valence_band_top_eV": {"+6": -12.24, "+5": -10.44, "+4": -8.52, "+3": -5.51, "+2": -2.07, "+1": 1.97, "0": 6.34}, "formation_energy_with_fermi_level_in_mid_gap_eV": 1.2, "growth_for_these_energies": {"favours_the_defect": "most", "chemical_potentials_from_elements_at_0_K_eV": {"W": 0.0}, "in_equilibrium_with": ["elemental W"]}, "opposite_growth": {"chemical_potentials_from_elements_at_0_K_eV": {"W": -7.2}, "in_equilibrium_with": ["O₂ gas at 1000 K and 1 bar", "solid Tb₂WO₆ from the Materials Project", "solid Tb₆WO₁₂ (structure by analogy)"], "adds_to_formation_energy_eV": 7.2}, "unpaired_electrons": {"+6": 0, "+5": 1, "+4": 0, "+3": 1, "+2": null, "+1": 1, "0": null}, "capture_of_a_carrier": {"charge_before": 5, "captures": "electron", "zero_phonon_line_eV": 2.94, "relaxation_energy_eV": 1.46, "mean_phonon_energy_meV": 47, "huang_rhys_factor": 31.0, "classical_barrier_to_nonradiative_capture_eV": 0.37, "emission_peak_if_radiative_eV": 1.47, "emission_width_at_300_K_eV": 0.73}}, "structure": {"cell": {"a": 8.478, "c": 5.363}, "sites": [["Tb", "6c", 0.0833, 0.358, 0], ["W", "2b", "1/3", "2/3", 0.458], ["B", "2a", 0, 0, 0.3368], ["O", "6c", 0.0523, 0.181, 0.3462], ["O", "6c", 0.1337, 0.619, 0.2245], ["O", "6c", 0.1977, 0.7315, 0.6653]], "relaxed_in": "r²SCAN", "starting_structure": "a calculated one from the Materials Project"}, "ground_state": {"method": "r²SCAN", "program": "our DFT code", "energy_above_hull_meV_per_atom": 3, "magnetic_order_without_4f_moments": "none"}, "notes_on_the_results": {"notes": ["Aligned by the mean electrostatic potential, HSE06's valence-band top lies 0.74 eV below r²SCAN's, and its conduction-band bottom 0.40 eV above r²SCAN's, whose gap is 3.72 eV with the supercell's settings. These values leave out spin–orbit coupling, which narrows the ground state's gap by 0.06 eV. The 4f electrons of Tb are held in the core, so any band edge, level or trapping that they would bring is left out. Unless it is said below, a deep level stays put while those edges move, so its depth changes by that edge's shift.", "The formation energies and levels are from single points in our DFT code with r²SCAN, at the same k-point, on the structures that VASP relaxed: the perfect cell's and the defect's at charges of +6, +5, +4, +3, +2, +1 and 0. The elements' energies are our DFT code's too, as the chemical potentials are. The structures, the spins, the orbitals that decide which states count and the relaxation that follows a capture are VASP's. So are r²SCAN's own gap and band edges above, and the energy by which the perfect crystal traps a carrier, which therefore compares only roughly with the energies here. Our DFT code holds the 4f electrons of Tb in the core too, with an f projector that was set by agreement with VASP.", "At a charge of +4, it has 5 O at 1.83 to 2.12 Å, and one O atom has moved 0.9 Å towards it. At a charge of +3, with one unpaired electron and 77% of the atoms' spin on one W, it has 7 O at 1.97 to 2.28 Å, and one O atom has moved 0.9 Å towards it. At a charge of +5, with one unpaired electron and 73% of the atoms' spin on one W, it has 6 O at 1.82 to 2.17 Å, and one O atom has moved 0.8 Å towards it. At a charge of +2, it has 7 O at 2.01 to 2.30 Å, and one O atom has moved 0.9 Å towards it. At a charge of +6, it has 6 O at 1.83 to 2.05 Å, and one O atom has moved 0.9 Å towards it.", "The competing phases have Tb only as trivalent, so a real phase with another valence could raise the defect's least cost. These energies put the crystal 3 meV per atom above its competing phases of other formulas, which is within the functional's error, so it is taken as level with them, which narrows the chemical potentials' range or fixes them.", "Where a closed shell's last filled and first empty orbitals lay close in energy and were at least partly localised, our DFT code relaxed it in r²SCAN both without spin and as a triplet. For the charge of +2, where they lay 0.78 eV apart, the triplet lies 0.79 eV higher than the closed shell once the spread carriers have moved with the band edges (0.39 eV higher before). For the charge of 0, where they lay 0.38 eV apart, the triplet lies 0.35 eV higher than the closed shell once the spread carriers have moved with the band edges (0.05 eV lower before). So the spin at 0 is unsure in r²SCAN. At a charge of +2 the search had itself found a lower triplet, from another structure. No state with opposed spins and no net moment was sought.", "At a charge of +5 the defect can capture an electron from the conduction-band bottom, which frees 2.94 eV. The atoms then move, and give 1.46 eV to phonons, so the emission peaks at 1.47 eV. Of that relaxation, 0.32 eV is the correction for the cell's size, mostly for the ions' polarisation beyond it. The motion and its forces are only those within the cell. By the forces that set off that motion, the phonons' mean energy is 47 meV, and so the Huang–Rhys factor is 31. That makes the band 0.62 eV wide at half its height in the cold, and 0.73 eV at 300 K. The two states' parabolas cross 0.37 eV up, which is the classical barrier to capture without light. Any error in HSE06's gap passes into these energies. Stiff modes rule the phonons' mean energy, so the Huang–Rhys factor is a lower bound. This isn't the light of a transition within W's own d or f shells, which wasn't calculated. The electron is taken from its band's edge, though by this method it first traps itself in this crystal, by 0.55 eV, which would lower the zero-phonon line by as much. In our tests in GaN, this method's emission peaks were 0.15 to 0.9 eV too low.", "Where W has a partly filled d or f shell, its levels are less sure, since r²SCAN misplaces such a shell. The spin isn't settled, since with two unpaired electrons the charge of +2 lies only about 0.01 eV higher than with none. A real Tb ion may take a hole itself, and turn tetravalent, so a state or level that has holes on other atoms may not be real. No run was made at a negative charge, since the search stops where PBEsol shows no level of the defect's own for more electrons, so such a state isn't ruled out. At a charge of +6 the correction for the cell's size is 5.1 eV. It takes the charge as a point, and hasn't been tested here at so high a charge, so what rests on that state is less sure than usual.", "O₂ is taken as no richer than at 1000 K and 1 bar, and all else is at 0 K. With the Fermi level less than 2.13 eV above the valence-band top its energy is below zero, so it would form until it had pushed the Fermi level back.", "The size correction reaches 5.1 eV, so the energy at a charge of +6, +5, +4 and +3 is less sure. The charge +5 is stable by only 0.06 eV, which is within this method's error, so it may not be stable at all. Its structure at a charge of +1 and 0 isn't described here, and may differ by bonds that are broken or made. Each charge's spin was chosen at a k-point that splits degenerate levels, and in PBEsol unless another came close there or a triplet was run as above, so a higher one may be the true one. Only its likeliest places were calculated, so a lower one may have been missed. Only the nearest neighbours are listed, so longer bonds may be left out. In such a compound of W, HSE06's gap may be too wide as well as too narrow, and the levels' depths err with it. The edges' error also passes into the formation energies of charged states, and of those with a shallow or localised carrier."]}, "run_times": {"this_property": ["Our DFT code, r²SCAN single point (28 atoms, 45 k-points): 21 s on 4 vCPUs (AMD EPYC).", "Our DFT code, HSE06 single point with band energies (28 atoms, 36 k-points, bands at 2 k-points): 3.3 min on 16 vCPUs (Intel Xeon).", "Our DFT code, r²SCAN single point with band energies (28 atoms, 96 k-points, bands at 4 k-points): 22 s on 4 vCPUs (Intel Xeon).", "Our DFT code, r²SCAN DFPT Γ-point phonons, permittivity and Born charges with their ground state (28 atoms, 45 k-points): 39 min on 4 vCPUs (AMD EPYC 9R45).", "pydefect, finite-size charge corrections, 33 runs: 2 to 4 s each on 4 vCPUs, summing to 85 s.", "Our DFT code, r²SCAN relaxation of a supercell's atoms, to compare its spins, 4 runs (85 atoms, 1 k-point): from 2.3 min (5 steps) to 17 min (spin-polarised, 8 steps) on 4 vCPUs (Intel Xeon), summing to 30 min.", "Our DFT code, r²SCAN single point, 8 runs (1 k-point): from 8 s (84 atoms) to 68 s (85 atoms, spin-polarised, charged cell) on 16 vCPUs (Intel Xeon), summing to 5.0 min.", "Its runs, timed or not, include those on the perfect crystal, and any on an element, but not those behind its hull of competing phases."]}}